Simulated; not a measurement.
{"series": "A metal's adatom takes a ligand from the terrace and desorbs (the metal and its face: Ru on Ru(0001); the element that it takes: Cl; its other ligands, which are O atoms: 2; the atoms of that element on the cell's terrace: 1)", "what_changes": "the atoms of that element that it already has", "about": "These values are gathered from the members' own records, and the series may have further members that aren't given here. A pair of members is compared in the methods that have both. The methods disagree on it if two put it in opposite orders, each by more than any stated margin, and it's otherwise too close to tell if one is within that margin. Signs are counted likewise. A percentage is null where the mean size is within the margin. Agreement between methods doesn't show that they're right.", "quantities": [{"quantity": "the reaction energy of the ligand's uptake, to the lowest adsorbed product found, in eV", "methods_and_checks": ["Plane-wave PAW DFT on slabs in the DFT code, with no zero-point terms. A learned potential proposed the structures, r²SCAN+rVV10 converged them, and any other method is a single point on those. This sort of step hasn't been checked against measurements. In a related check of 14 measured bonds of H, O, Cl and I atoms to metals, r²SCAN+rVV10 overbound by a mean 12% (28% in the four with a halogen), where RPBE erred by 5%. RPBE has no dispersion term, so can put a state that dispersion binds, as it does a large adsorbed molecule, far too high. The methods' agreement is therefore also counted without it."], "members": [{"member": "0", "note": "Its own record lists a doubt. It counts from a form of the surface 0.11 eV below the prepared one.", "r²SCAN+rVV10": 0.74, "rev-vdW-DF2": 0.64}, {"member": "1", "note": "Its own record lists a doubt.", "r²SCAN+rVV10": 0.34, "rev-vdW-DF2": 0.37, "RPBE": 0.52}]}, {"quantity": "the desorption energy of the lowest adsorbed product found, in eV", "methods_and_checks": ["Plane-wave PAW DFT on slabs in the DFT code, with no zero-point terms. A learned potential proposed the structures, r²SCAN+rVV10 converged them, and any other method is a single point on those. This sort of step hasn't been checked against measurements. In a related check of 14 measured bonds of H, O, Cl and I atoms to metals, r²SCAN+rVV10 overbound by a mean 12% (28% in the four with a halogen), where RPBE erred by 5%. RPBE has no dispersion term, so can put a state that dispersion binds, as it does a large adsorbed molecule, far too high. The methods' agreement is therefore also counted without it."], "members": [{"member": "0", "note": "Its own record lists a doubt.", "r²SCAN+rVV10": 5.0, "rev-vdW-DF2": 4.56, "RPBE": 3.04}, {"member": "1", "note": "Its own record lists a doubt.", "r²SCAN+rVV10": 6.21, "rev-vdW-DF2": 5.5, "RPBE": 3.5}], "agreement": {"margin": 0.03, "all methods but RPBE": {"on_each_member's_sign": {"agree": 2, "disagree": 0}, "on_each_pair's_order": {"agree": 1, "disagree": 0}}, "all methods": {"on_each_member's_sign": {"agree": 2, "disagree": 0}, "on_each_pair's_order": {"agree": 1, "disagree": 0}}, "rev-vdW-DF2 against r²SCAN+rVV10": {"on_each_member's_sign": {"agree": 2, "disagree": 0}, "on_each_pair's_order": {"agree": 1, "disagree": 0}, "mean_difference": -0.575, "mean_absolute_difference_as_percent_of_the_mean_size": 10.3, "mean_absolute_difference_in_changes_between_members_as_percent_of_their_mean_size": 22.3}, "RPBE against r²SCAN+rVV10": {"on_each_member's_sign": {"agree": 2, "disagree": 0}, "on_each_pair's_order": {"agree": 1, "disagree": 0}, "mean_difference": -2.33, "mean_absolute_difference_as_percent_of_the_mean_size": 41.7, "mean_absolute_difference_in_changes_between_members_as_percent_of_their_mean_size": 62.0}}}, {"quantity": "the reaction energy, to the product in the gas, in eV", "methods_and_checks": ["Plane-wave PAW DFT on slabs in the DFT code, with no zero-point terms. A learned potential proposed the structures, r²SCAN+rVV10 converged them, and any other method is a single point on those. This sort of step hasn't been checked against measurements. In a related check of 14 measured bonds of H, O, Cl and I atoms to metals, r²SCAN+rVV10 overbound by a mean 12% (28% in the four with a halogen), where RPBE erred by 5%. RPBE has no dispersion term, so can put a state that dispersion binds, as it does a large adsorbed molecule, far too high. The methods' agreement is therefore also counted without it."], "members": [{"member": "0", "note": "Its own record lists a doubt. It counts from a form of the surface 0.11 eV below the prepared one.", "r²SCAN+rVV10": 5.74, "rev-vdW-DF2": 5.2, "RPBE": 3.35}, {"member": "1", "note": "Its own record lists a doubt.", "r²SCAN+rVV10": 6.54, "rev-vdW-DF2": 5.88, "RPBE": 4.01}], "agreement": {"margin": 0.03, "all methods but RPBE": {"on_each_member's_sign": {"agree": 2, "disagree": 0}, "on_each_pair's_order": {"agree": 1, "disagree": 0}}, "all methods": {"on_each_member's_sign": {"agree": 2, "disagree": 0}, "on_each_pair's_order": {"agree": 1, "disagree": 0}}, "rev-vdW-DF2 against r²SCAN+rVV10": {"on_each_member's_sign": {"agree": 2, "disagree": 0}, "on_each_pair's_order": {"agree": 1, "disagree": 0}, "mean_difference": -0.6, "mean_absolute_difference_as_percent_of_the_mean_size": 9.8, "mean_absolute_difference_in_changes_between_members_as_percent_of_their_mean_size": 15.0}, "RPBE against r²SCAN+rVV10": {"on_each_member's_sign": {"agree": 2, "disagree": 0}, "on_each_pair's_order": {"agree": 1, "disagree": 0}, "mean_difference": -2.46, "mean_absolute_difference_as_percent_of_the_mean_size": 40.1, "mean_absolute_difference_in_changes_between_members_as_percent_of_their_mean_size": 17.5}}}]}